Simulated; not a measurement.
{"formula": "GaP", "space_group": "F-43m", "property": "the elastic constants, and the bulk, shear and Young's moduli", "method": {"name": "small strains, starting from the crystal as relaxed in MS2", "program": "VASP 6.6.1", "run_in": "MS2", "as_run": ["VASP strained the relaxed crystal, in MS2."], "in_general": "The cell is strained slightly along each independent direction, its atoms are relaxed, and the elastic constants are read from the stresses, in the ground state's own method and magnetic order. The moduli are Hill's means for a dense polycrystal at 0 K. They say how a perfect crystal gives at first, and nothing of when it yields or breaks. Our DFT code, VASP or ABINIT gives the forces and stresses, and our own scripts fit the constants to them. Outside our DFT code they also relax the atoms, and they correct VASP's stress for its cutoff."}, "notes": ["VASP strained the relaxed crystal, in MS2."], "structure": {"cell": {"a": 5.459}, "sites": [["Ga", "4a", 0, 0, 0], ["P", "4c", 0.25, 0.25, 0.25]], "relaxed_in": "MS2", "starting_structure": "a measured one from the Crystallography Open Database"}, "values": {"bulk_modulus_in_GPa": 86, "shear_modulus_in_GPa": 57, "Young's_modulus_in_GPa": 140}, "notes_on_the_results": {"notes": ["Elastic constants in GPa (atoms relaxed under strains of about 1%): C₁₁ = 139, C₁₂ = 59.3, C₄₄ = 72.2.", "A polycrystal, by Hill's mean: bulk modulus 85.9 GPa, shear modulus 56.9 GPa, Young's modulus 140 GPa, Poisson's ratio 0.23."]}, "run_times": {"this_calculation": ["The learned potential PET-OMat, finite-difference Hessian to precondition DFT's relaxation, 2 runs (2 atoms): 9 s each on 4 vCPUs (AMD EPYC).", "VASP, MS2 relaxation in a fixed cell for the elastic constants, 2 runs (2 atoms, 432 k-points, 3 steps): 2.6 min each on 4 vCPUs (AMD EPYC).", "Together these used 22 vCPU-minutes."]}}